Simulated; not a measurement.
{"formula": "SrSn(PO4)2", "space_group": "C2/m", "property": "relaxed structure and formation energy", "method": {"name": "r²SCAN", "program": "dft", "known_error": "On oxides and halides in our tests, it missed measured formation enthalpies by 0.07 eV per atom and volumes by 1% on average. Its competing phases and elements may have used any of our builds. Put on one zero, their energies agreed within 0.13 meV per atom in nine of ten, but about one magnetic run in fifty ended in another state."}, "notes": ["A learned potential took the relaxation's first steps, and DFT finished it. No distortion of lower symmetry was looked for, except any that an order of spins or orbitals brings, so the crystal may be unstable against one.", "The values with spin–orbit coupling rest on a further run, with no atom moved. All the others leave it out.", "The hull is built from a list of measured and predicted phases of these elements, in the same method. Most of those were relaxed by a learned potential and then loosely by DFT, which in a few left the potential's cell as it was.", "A label such as O1 counts that element's sites, in the structure's order.", "The gap in r²SCAN is typically 20 to 30% too narrow, by our tests."], "caution": "Some of these results are doubtful; see the notes after them.", "structure": {"cell": {"a": 8.074, "b": 5.26, "c": 7.539, "beta": 93.51}, "sites": [["Sr", "2a", 0, 0, 0], ["Sn", "2c", 0, 0, 0.5], ["P", "4i", 0.3685, 0, 0.7183], ["O", "4i", 0.2453, 0, 0.5559], ["O", "4i", 0.2996, 0, 0.8993], ["O", "8j", 0.0204, 0.2591, 0.2977]], "relaxed_in": "r²SCAN", "before_relaxation": {"source": "a calculated one from the Open Quantum Materials Database", "space_group": "C2/m", "cell": {"a": 8.03, "b": 5.262, "c": 7.48, "beta": 93.53}, "sites": [["Sr", "2a", 0, 0, 0], ["Sn", "2c", 0, 0, 0.5], ["P", "4i", 0.3697, 0, 0.7222], ["O", "4i", 0.2488, 0, 0.5545], ["O", "4i", 0.2992, 0, 0.9049], ["O", "8j", 0.0174, 0.2584, 0.2927]]}}, "values": {"formation_energy_eV_per_atom": -2.576, "energy_above_hull_meV_per_atom": 0, "cohesive_energy_eV_per_atom": 5.46, "band_gap_eV": 4.61, "gap_is_direct": false, "least_direct_gap_eV": 4.78, "density_g_per_cm3": 4.12, "volume_Å3_per_atom": 13.32, "magnetic_order": "none", "formation_energy_with_spin_orbit_eV_per_atom": -2.574, "band_gap_with_spin_orbit_eV": 4.62, "least_direct_gap_with_spin_orbit_eV": 4.79, "dimensions_of_bonding": 3, "is_polar": false, "nearest_neighbours_Å": {"P–O": 1.5, "Sn–O": 2.0, "Sr–O": 2.58}, "neighbours": {"Sr": "10 O (2 at 2.58, 4 at 2.62 and 4 at 3.16 Å)", "Sn": "6 O (2 at 2.00 and 4 at 2.06 Å) [SnO₆ octahedron, angles 83 to 97°]", "P": "4 O (1 at 1.50, 1 at 1.53 and 2 at 1.56 Å)", "O1": "1 P at 1.53 Å and 1 Sn at 2.00 Å (P–O–Sn 139°)", "O2": "1 P at 1.50 Å and 3 Sr (1 at 2.58 and 2 at 3.16 Å)", "O3": "1 P at 1.56 Å, 1 Sn at 2.06 Å (P–O–Sn 132°) and 1 Sr at 2.62 Å"}, "shortest_distances_of_other_pairs_Å": {"Sr–P": 3.5, "Sr–Sn": 3.77}, "lowest_mixture_of_other_formulas": [{"formula": "SrSn4(PO4)6", "space_group": "R-3", "share_of_atoms": 0.583, "formation_energy_eV_per_atom": -2.338, "structure_is_by_analogy": true}, {"formula": "Sr2SnO(PO4)2", "space_group": "C2/c", "share_of_atoms": 0.233, "formation_energy_eV_per_atom": -2.779, "structure_is_by_analogy": true}, {"formula": "Sr2P2O7", "space_group": "Pnma", "share_of_atoms": 0.183, "formation_energy_eV_per_atom": -3.023, "structure_is_from": "the Materials Project"}], "energy_above_that_mixture_meV_per_atom": -9}, "measured": ["Measured on SrSn(PO4)2 (C2/c): density 4.146 g/cm³ (single crystal, 298 K, X-ray density, single-crystal X-ray diffraction).", "Measured on SrSn(PO4)2 (phase not stated): optical gap 3.76 eV (UV absorption edge, UV-Vis absorption).", "Measured on SrSnP2O8 (C2/c): volume 13.23 Å³/atom (293 K, diffraction)."], "notes_on_the_results": {"notes": ["Through its 10 O, Sr shares edges with 6 Sr, 2 Sn and 4 P, and corners with 2 P. Through its 6 O, Sn shares edges with 2 Sr, and corners with 6 P. Through its 4 O, P shares edges with 2 Sr, and corners with 1 Sr and 3 Sn.", "The formation energy is relative to fcc Sr (ferromagnetic in r²SCAN, unlike the real metal; the moments lower that metal by about 8 meV per Sr atom), grey Sn, black P (measured enthalpies usually start from red P or else from white P, which lies higher) and O₂ molecules.", "Another structure of this formula, a measured one (COD 7001617) in space group C2/c, lies 3 meV per atom below the crystal, which counts as a tie, and has nearly the same volume.", "No moments survive from a start with parallel spins.", "The band gap is indirect, from the zone-boundary point k = (1, 0, 0) to Γ. The least direct gap lies at Γ. Here k is in the reciprocal axes of the conventional cell."]}, "run_times": {"relaxation_and_ground_state": ["The learned potential PET-MAD, first guess at the structure, which DFT may not use (12 atoms): 16 s on 4 vCPUs (AMD EPYC).", "r²SCAN single point, 3 runs (12 atoms): from 8 s (48 k-points) to 16 s (256 k-points) on 4 vCPUs (AMD EPYC), summing to 34 s.", "r²SCAN relaxation (12 atoms, 63 k-points, 6 steps): 13 s on 4 vCPUs (AMD EPYC).", "r²SCAN single point with band energies (12 atoms, 63 k-points, bands at 125 k-points): 8 s on 16 vCPUs (AMD EPYC).", "r²SCAN single point with band energies (12 atoms, 63 k-points, bands at 10 k-points): 8 s on 4 vCPUs (AMD EPYC).", "r²SCAN+SOC single point with band energies (12 atoms, 48 k-points, bands at 11 k-points): 7 s on 16 vCPUs (AMD EPYC).", "Together these used 8.7 vCPU-minutes."]}}